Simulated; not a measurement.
{"formula": "Cs4HBr2Cl", "space_group": "P2/m", "property": "band gap", "method": {"name": "HSE06, without phonons or spin–orbit coupling, but for the values that name the coupling", "program": "dft"}, "notes": ["Coordinates of k are in the reciprocal axes of the conventional cell."], "values": {"band_gap_eV": 4.35, "gap_type": "indirect", "valence_top_at": "zone-boundary point k = (0.5, 0.5, 0)", "conduction_bottom_at": "Γ", "least_direct_gap_eV": 4.47, "least_direct_gap_at": "zone-boundary point k = (0, 0, 0.5)", "band_gap_with_spin_orbit_eV": 4.35}, "structure": {"cell": {"a": 8.517, "b": 4.915, "c": 8.534, "beta": 109.34}, "sites": [["Cs", "2m", 0.2467, 0, 0.7702], ["Cs", "2n", 0.2336, 0.5, 0.2255], ["H", "1a", 0, 0, 0], ["Br", "1f", 0, 0.5, 0.5], ["Br", "1g", 0.5, 0, 0.5], ["Cl", "1e", 0.5, 0.5, 0]], "relaxed_in": "r²SCAN+rVV10", "starting_structure": "a calculated one from the Alexandria database"}, "ground_state": {"method": "r²SCAN+rVV10", "program": "dft", "energy_above_hull_meV_per_atom": 46, "band_gap_eV": 3.6, "magnetic_order": "none"}, "notes_on_the_results": {"notes": ["Spin–orbit coupling doesn't change the gap in r²SCAN on this structure, and so is taken not to change HSE06's."], "on_the_method": {"known_error": "In our tests on ten ionic halides to which it gave 4 to 6 eV, HSE06 was 1.1 to 2.6 eV narrower than the measured band gap."}}, "run_times": {"this_property": ["HSE06 single point with band energies (8 atoms, 16 k-points, bands at 2 k-points): 8 s on 16 vCPUs (Intel Xeon).", "r²SCAN single point, 2 runs (8 atoms): 15 s (32 k-points) and 29 s (120 k-points) on 4 vCPUs (Intel Xeon).", "r²SCAN single point with band energies, 2 runs (8 atoms, 32 k-points): 19 s (bands at 52 k-points) and 25 s (bands at 69 k-points) on 4 vCPUs (Intel Xeon).", "r²SCAN+SOC single point with band energies (8 atoms, 32 k-points, with a search for the band edges over many further k-points): 19 s on 16 vCPUs (Intel Xeon).", "Together these used 13 vCPU-minutes.", "Of these, the runs added for a study of the band edges with spin–orbit coupling (methods run: r²SCAN, r²SCAN+SOC) used 11 vCPU-minutes.", "A calculation may also rest on runs that weren't added for it."]}}